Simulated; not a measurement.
{"formula": "Ba2Ag2Sn", "space_group": "C2/c", "property": "orbital make-up of the electronic states", "method": {"name": "r²SCAN, with Löwdin's projections of the states", "program": "our DFT code", "known_error": "In our tests on 61 crystals, our DFT code and VASP agreed within 0.05 eV on a centre and 1 point on a share nine times in ten, but another choice of orbitals often changes a share by 10 to 60% of itself, and typically moves a centre by 0.1 eV, or by 0.3 for an early metal's d and 0.7 for a metal's p."}, "notes": ["Our DFT code projects the states on free atoms' orbitals, made orthogonal by Löwdin's method, and our own script averages over energy, so counts and shares are approximate.", "A shell's centre is the mean energy of the middle 80% of its filled states, over all its element's atoms, and its marks are the means around their 10% and 90% points. Its count includes its share of the bonds, so a formally empty shell has one too.", "Energies are from the Fermi level, and states are counted down to −12 eV, or −17 for Ba 5p, Sn 5s and Sn 5p. A shell may have gaps between its marks, so its centre is a mean and needn't be a level. Weight in a distant band can pull a mark far out, and the centre too.", "Densities of states are of both spins, and are converged to about 5%, except beside narrow peaks and in dips. Those at the Fermi level are averaged over about 0.1 eV, so beside a steep edge they take in its tail.", "The rest of the states lies in shells that aren't named, such as most elements' outer s, or in no orbital, as between the atoms. Most metals' empty p shells aren't projected on, so their neighbours' counts and shares take in part of that weight.", "The empty d shell of Ba is projected on for the shares, and not for the counts.", "The d shell of Ba is wide enough to take in part of the neighbours' states, so its weight at the Fermi level can be too high.", "These states are calculated without spin–orbit coupling, which would split Ba 5p and Sn 5p."], "caution": "The crystal's structure or ground state is in some doubt; see the notes after the results.", "structure": {"cell": {"a": 10.928, "b": 6.345, "c": 9.234, "beta": 104.91}, "sites": [["Ba", "8f", 0.1491, 0.147, 0.1503], ["Ag", "8f", 0.1369, 0.367, 0.4943], ["Sn", "4e", 0, 0.6594, 0.25]], "relaxed_in": "r²SCAN", "starting_structure": "a calculated one from the Alexandria database"}, "values": {"filled_shells": {"Ba 5p": {"electrons_per_atom": 6.0, "centre_eV": -14.36, "lower_mark_eV": -14.6, "upper_mark_eV": -14.1}, "Ag 4d": {"electrons_per_atom": 9.9, "centre_eV": -5.06, "lower_mark_eV": -5.5, "upper_mark_eV": -4.6}, "Sn 5s": {"electrons_per_atom": 1.7, "centre_eV": -7.1, "lower_mark_eV": -7.7, "upper_mark_eV": -3.5}, "Sn 5p": {"electrons_per_atom": 4.0, "centre_eV": -1.68, "lower_mark_eV": -4.4, "upper_mark_eV": -0.6}}, "states_at_the_fermi_level_per_eV_per_atom": 0.1, "mean_states_per_eV_per_atom_in_ranges_from_the_fermi_level": {"−1.5 to 0 eV": 0.49, "−0.3 to 0 eV": 0.11, "0 to 0.3 eV": 0.4, "0 to 1.5 eV": 0.76}, "shares_at_the_fermi_level_percent": {"Ba 5d": 56, "Sn 5p": 14, "Ag 4d": 3, "Sn 5s": 2, "the rest": 24}, "states_at_the_fermi_level_per_eV_per_atom_of_its_element": {"Ba 5d": 0.14, "Ag 4d": 0.008, "Sn 5s": 0.01, "Sn 5p": 0.073}}, "ground_state": {"method": "r²SCAN", "program": "our DFT code", "energy_above_hull_meV_per_atom": 25, "magnetic_order": "none"}, "notes_on_the_results": {"notes": ["Within 1.5 eV of the Fermi level the density of states, per eV and atom and averaged over about 0.1 eV, is highest (1.09) at +1.05 eV. Within 1.5 eV of the Fermi level it is lowest (0.068) at −0.05 eV.", "The remaining notes are on the crystal's structure and ground state.", "The ground state's bands, in r²SCAN, touch or overlap only slightly, and that functional can close a real gap."]}, "run_times": {"this_property": ["Our DFT code, r²SCAN single point with density of states, 2 runs (10 atoms, 196 k-points, 1,152-point k-mesh for the density of states): 49 to 53 s each on 16 vCPUs (AMD EPYC).", "Of these, the runs added for the analysis of the shells (methods run: r²SCAN) used 13 vCPU-minutes.", "Of these, the runs added for the analysis of the Fermi level (methods run: r²SCAN) used 14 vCPU-minutes.", "A calculation may also rest on runs that weren't added for it."]}}